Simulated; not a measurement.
{"formula": "LiAgTe", "space_group": "F-43m", "property": "effective masses", "method": {"name": "r²SCAN without spin–orbit coupling or phonons, as the bare bands' conductivity masses, averaged over each edge's carriers at 300 K", "program": "The DFT code and BoltzTraP2 26.3.1", "known_error": "In our tests against HSE06 with spin–orbit coupling, r²SCAN's mean masses were 8% off for the electrons of 12 semiconductors and 13% off for the holes of nine, which were mostly too light."}, "notes": ["The distance to the next band is the least at one k-point, among the states within 0.1 eV of the edge.", "Spin–orbit coupling on its heavy atoms can change the masses markedly.", "Spin–orbit coupling splits a degenerate valence top, and in our tests on nine cubic crystals made the holes' density-of-states mass 1.8 times lighter.", "The remaining notes are on the crystal's structure and ground state.", "r²SCAN puts Cu's and Ag's filled d levels too high, so such a compound's gap is typically 0.6 to 1.1 eV too narrow, and can close.", "With spin–orbit coupling a gap in r²SCAN is usually too narrow, so it needn't be nearer the real one than the gap without."], "structure": {"cell": {"a": 6.602}, "sites": [["Li", "4a", 0, 0, 0], ["Ag", "4b", 0.5, 0.5, 0.5], ["Te", "4c", 0.25, 0.25, 0.25]], "relaxed_in": "r²SCAN", "starting_structure": "a calculated one from the Open Quantum Materials Database"}, "values": {"electron_mass_mₑ": 0.15, "electron_density_of_states_mass_mₑ": 0.14, "effective_density_of_conduction_states_at_300_K_per_cm3": 1.3e+18, "conduction_bottom_at": "Γ", "distance_to_the_next_conduction_band_eV": 2.61, "hole_mass_mₑ": 0.49, "hole_density_of_states_mass_mₑ": 1.5, "effective_density_of_valence_states_at_300_K_per_cm3": 4.6e+19, "valence_top_at": "Γ", "distance_to_the_next_valence_band_eV": 0.0}, "ground_state": {"method": "r²SCAN", "program": "dft", "energy_above_hull_meV_per_atom": 11, "magnetic_order": "none"}, "notes_on_the_results": {"notes": ["Three bands meet at the valence top, to within 5 meV.", "The remaining notes are on the crystal's structure and ground state.", "An estimate puts this formula's other structure higher. It rests on a stored DFT result in the DFT code's r²SCAN+rVV10, shifted by a fit to the scale of the DFT code's r²SCAN. Only the shift depends on a structure that a learned potential relaxed."]}, "run_times": {"this_property": ["r²SCAN single point with band energies, 6 runs (3 atoms, 5×5×5 k-mesh): from 5 s (bands at 35 k-points) to 10 s (bands at 320 k-points) on 4 vCPUs (Intel Xeon), summing to 42 s.", "BoltzTraP2, band interpolation and Boltzmann transport (3 atoms, 4 bands, 335 irreducible k-points): 26 s on 4 vCPUs (AMD EPYC).", "Together these used 4.5 vCPU-minutes."]}}